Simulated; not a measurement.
{"formula": "Ba2Zn4Sn3Bi", "space_group": "P-4m2", "property": "optical response and colour of a metal", "method": {"name": "r²SCAN", "program": "dft", "known_error": "In our tests on 21 metals, its reflectance near 633 nm missed the measured one by 4 percentage points in the median, but by 19 to 28 in copper, TiN and AuAl₂, and in an earlier test by 38 in VN."}, "notes": ["The spectrum is that of independent particles, without local fields or spin–orbit coupling. The free electrons' damping isn't calculated, but taken as 0.1 eV. The transitions between bands are smeared by 0.1 eV, and their lifetimes, which would smooth peaks and dips, are left out.", "A reflectance is a flat surface's at normal incidence, and the colour is that of its mirror reflection in daylight. They and ε are means over polarisations. The film is free-standing and has that mean ε, and the sunlight is AM1.5G. The sphere is far smaller than the wavelength, and a value for a range is a mean over photon energy.", "The lowest plasmon is taken as the first energy at which ε₁ rises through zero with an ε₂ under 2, or under 5 if that zero is sharp. The strongest peak of energy loss can lie far higher. Over 8 eV ε₁ often grazes zero, so the plasmon can be many eV wide, and another zero could have counted. Its energy hasn't been tested against measurement.", "The remaining notes are on the crystal's structure and ground state.", "r²SCAN puts grey tin, the reference for Sn, about 0.1 eV per atom too far below white tin, the metal (against the real difference in Mehl et al., arXiv:2010.07168). So a metal's formation energy can be about 0.1 eV too high for each Sn atom, as our fit to measured intermetallics also finds, with a wide scatter. That changes its energy above the hull only where elemental Sn is a competing phase."], "structure": {"cell": {"a": 4.871, "c": 11.118}, "sites": [["Ba", "2g", 0, 0.5, 0.2379], ["Zn", "1a", 0, 0, 0], ["Zn", "1b", 0.5, 0.5, 0], ["Zn", "2g", 0, 0.5, 0.6367], ["Sn", "1c", 0.5, 0.5, 0.5], ["Sn", "2g", 0, 0.5, 0.8753], ["Bi", "1d", 0, 0, 0.5]], "relaxed_in": "r²SCAN", "starting_structure": "a calculated one from the Alexandria database"}, "values": {"unscreened_plasma_energy_of_free_electrons_eV": 4.24, "least_unscreened_plasma_energy_over_polarisations_eV": 1.31, "polarisation_of_plasmon_and_onset": "across c", "lowest_plasmon_eV": 11.4, "interband_onset_eV": null, "reflectance_percent": {"450 nm": 58, "550 nm": 58, "633 nm": 54, "650 nm": 53}, "permittivity_at_633_nm": {"ε1": 7.3, "ε2": 25}, "interband_ε2": {"0.5 eV": 37, "0.75 eV": 25, "1 eV": 14, "1.25 eV": 11, "1.5 eV": 15, "2 eV": 25, "3 eV": 16, "5 eV": 5.9}, "colour_CIELAB": {"L*": 80, "a*": -2, "b*": -1, "C*": 2}, "sunlight_absorbed_by_an_opaque_piece_percent": 42, "daylight_through_a_10_nm_film_percent": 17, "width_of_hyperbolic_range_eV": 0.33, "absorption_of_a_small_sphere_in_water_um2_per_um3": {"400 to 700 nm": 12, "700 to 1350 nm": 5.6}, "mean_interband_ε2_from_800_to_2500_nm": 18}, "ground_state": {"method": "r²SCAN", "program": "dft", "energy_above_hull_meV_per_atom": 17, "magnetic_order": "none"}, "notes_on_the_results": {"notes": ["The free electrons' plasma energy is 4.24 eV (5.1 across c and 1.3 along c). The plasmon is given for light polarised across c, where the crystal conducts best. That polarisation's ε₁ first rises through zero at 1.47 eV, but with an ε₂ of 16 that is too damped to count as a plasmon. The lowest zero that is sharp, or has little loss, is the plasmon at 11.40 eV.", "Up to 8 eV, the mean ε₂ of the transitions between bands has a local peak of 26 at 2.1 eV. For light polarised across c, the ε₂ of the transitions between bands is already over 1 at 0.3 eV, the lowest energy that is looked at, so no onset is given. A clear window, in which it stays under 1 just above the plasmon, is looked for only where the plasmon lies under 5 eV.", "At 633 nm, depending on the polarisation, it reflects 53% across c and 56% along c, a contrast of 3 points.", "The absorption of a small sphere of it in water has no strong, clear peak between 0.5 and 5 eV, but rises to 89 μm² per μm³ by 5 eV. The sphere's plasmon needs ε₁ near −3.5 and a small ε₂.", "From 0.80 eV to 1.13 eV the crystal is hyperbolic: ε₁ is negative for one polarisation and positive for another, and in both larger in size than ε₂. The loss matters least at 1.00 eV, where ε is −27 + 20i across c and 16 + 8.3i along c. Its lower end is set by the positive ε₁, and just beyond it ε is 11 + 11i along c. Its upper end is set by the negative ε₁, and just beyond it ε is −15 + 15i across c."]}, "run_times": {"this_property": ["r²SCAN single point with independent-particle optics (10 atoms, 256 k-points, 128-point k-mesh for the optics, 147 bands, k·p interpolation between the k-points): 2.1 min on 4 vCPUs (AMD EPYC)."]}}